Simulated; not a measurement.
{"formula": "Ta2NiIr", "space_group": "I4/mmm", "property": "optical response and colour of a metal", "method": {"name": "r²SCAN", "program": "dft", "known_error": "In our tests on 21 metals, its reflectance near 633 nm missed the measured one by 4 percentage points in the median, but by 19 to 28 in copper, TiN and AuAl₂, and in an earlier test by 38 in VN."}, "notes": ["The spectrum is that of independent particles, without local fields or spin–orbit coupling. The free electrons' damping isn't calculated, but taken as 0.1 eV. The transitions between bands are smeared by 0.1 eV, and their lifetimes, which would smooth peaks and dips, are left out.", "A reflectance is a flat surface's at normal incidence, and the colour is that of its mirror reflection in daylight. They and ε are means over polarisations. The film is free-standing and has that mean ε, and the sunlight is AM1.5G. The sphere is far smaller than the wavelength, and a value for a range is a mean over photon energy.", "The lowest plasmon is taken as the first energy at which ε₁ rises through zero with an ε₂ under 2, or under 5 if that zero is sharp. The strongest peak of energy loss can lie far higher. Over 8 eV ε₁ often grazes zero, so the plasmon can be many eV wide, and another zero could have counted. Its energy hasn't been tested against measurement."], "values": {"unscreened_plasma_energy_of_free_electrons_eV": 6.29, "polarisation_of_plasmon_and_onset": "none, as they are those of the mean ε", "lowest_plasmon_eV": 16.03, "interband_onset_eV": null, "reflectance_percent": {"450 nm": 58, "550 nm": 64, "633 nm": 62, "650 nm": 61}, "permittivity_at_633_nm": {"ε1": -1.2, "ε2": 33}, "interband_ε2": {"0.5 eV": 57, "0.75 eV": 37, "1 eV": 33, "1.25 eV": 29, "1.5 eV": 32, "2 eV": 33, "3 eV": 16, "5 eV": 11}, "plasmonic_quality_−ε1/ε2_at_633_nm": 0.04, "colour_CIELAB": {"L*": 84, "a*": -3, "b*": 4, "C*": 5}, "sunlight_absorbed_by_an_opaque_piece_percent": 35, "daylight_through_a_10_nm_film_percent": 14, "width_of_hyperbolic_range_eV": 0.0, "absorption_of_a_small_sphere_in_water_um2_per_um3": {"400 to 700 nm": 12, "700 to 1350 nm": 4.3}, "mean_interband_ε2_from_800_to_2500_nm": 36}, "structure": {"cell": {"a": 3.943, "c": 7.708}, "sites": [["Ta", "4d", 0, 0.5, 0.25], ["Ni", "2a", 0, 0, 0], ["Ir", "2b", 0, 0, 0.5]], "relaxed_in": "r²SCAN", "starting_structure": "a calculated one from the Alexandria database"}, "ground_state": {"method": "r²SCAN", "program": "dft", "energy_above_hull_meV_per_atom": 104, "magnetic_order": "none"}, "notes_on_the_results": {"notes": ["The mean ε₁ first rises through zero at 1.39 eV, but with an ε₂ of 32 that is too damped to count as a plasmon. The lowest zero that is sharp, or has little loss, is the plasmon at 16.03 eV.", "The mean ε₂ of the transitions between bands is already over 1 at 0.3 eV, the lowest energy that is looked at, so no onset is given. A clear window, in which it stays under 1 just above the plasmon, is looked for only where the plasmon lies under 5 eV.", "At 633 nm, by axis, ε is −3.0 + 37i across c and 2.4 + 26i along c. Depending on the polarisation, it reflects 64% across c and 56% along c, a contrast of 8 points.", "The absorption of a small sphere of it in water has no strong, clear peak between 0.5 and 5 eV, but rises to 46 μm² per μm³ by 5 eV. The sphere's plasmon needs ε₁ near −3.5 and a small ε₂.", "From 3.22 eV to 5.15 eV, ε₁ is negative for one polarisation and positive for another, and that is the widest of several such stretches. But to count as hyperbolic it has to be larger in size than ε₂ in both, and no such range is 0.05 eV wide. Within that stretch it comes nearest at 4.92 eV, where ε is −2.0 + 11i across c and 1.5 + 12i along c."]}, "run_times": {"this_property": ["r²SCAN single point with independent-particle optics (4 atoms, 972 k-points, 486-point k-mesh for the optics, 71 bands, k·p interpolation between the k-points): 63 s on 4 vCPUs (Intel Xeon)."]}}